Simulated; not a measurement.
{"formula": "ScNiPt2", "space_group": "I4/mmm", "property": "plasma frequency and Fermi velocity", "method": {"name": "r²SCAN", "program": "The DFT code and BoltzTraP2 26.3.1", "known_error": "In our tests on 28 metals, its plasma frequencies missed the measured ones by 13% in the median and were mostly too high, most of all in the magnets Fe and FeSn, at 1.7 and 2.6 times the measured."}, "notes": ["BoltzTraP2 interpolated the bands from 550 irreducible k-points. The sums over the Fermi surface are at 300 K, without spin–orbit coupling, averaged over magnetic domains. The plasma frequency is Drude's, unscreened. All electrons are taken to have one mean free path λ, which isn't calculated. Correlations that make electrons heavier are left out.", "These are the figures of the magnetic order that is given, and can change much with that order.", "The remaining notes are on the crystal's structure and ground state.", "r²SCAN can give a metal moments that are too large, or that the real one lacks, and can choose the wrong order."], "caution": "The crystal's structure or ground state is in some doubt; see the notes after the results.", "values": {"plasma_frequency_eV": 4.44, "rms_fermi_velocity_1e5_m_per_s": 4.17, "resistivity_times_mean_free_path_1e-16_ohm_m2": 12.2, "lowest_plasma_frequency_eV": 4.09, "highest_plasma_frequency_eV": 4.61, "resistivity_times_mean_free_path_along_best_axis_1e-16_ohm_m2": 11.2, "resistivity_times_mean_free_path_along_worst_axis_1e-16_ohm_m2": 14.8, "spin_polarisation_of_current_percent": 23}, "structure": {"cell": {"a": 3.963, "c": 7.658}, "sites": [["Sc", "2a", 0, 0, 0], ["Ni", "2b", 0, 0, 0.5], ["Pt", "4d", 0, 0.5, 0.25]], "relaxed_in": "r²SCAN", "starting_structure": "a calculated one from the Alexandria database"}, "ground_state": {"method": "r²SCAN", "program": "dft", "energy_above_hull_meV_per_atom": 108, "magnetic_order": "ferromagnetic", "kind_of_order_is_decided_in_this_method": false}, "notes_on_the_results": {"notes": ["The plasma frequency is 4.61 eV in the ab plane and 4.09 along c, with a root mean square of 4.44.", "The resistivity times λ is 11.2 × 10⁻¹⁶ Ω m² in the ab plane and 14.8 along c, with a harmonic mean of 12.2.", "The mean plasma frequency is 3.48 eV for the majority spin and 2.76 eV for the minority spin, which add in squares. In these sums the two spins have 0.16 and 0.49 states per eV and atom, with root-mean-square velocities of 6.60 and 2.99 × 10⁵ m/s. With one relaxation time, the current's spin polarisation is 23%, in favour of the majority spin.", "The remaining notes are on the crystal's structure and ground state.", "The crystal lies 108 meV per atom above another structure of this formula, one from OQMD in space group P4/mmm.", "The magnetic order is undecided, since the lowest states are too close to rank with confidence."]}, "run_times": {"this_property": ["r²SCAN single point with band energies, 3 runs (4 atoms, 3,456 k-points, spin-polarised): from 11 s (bands at 320 k-points) to 26 s (bands at 550 k-points) on 16 vCPUs, summing to 57 s.", "BoltzTraP2, band interpolation and Boltzmann transport, 2 runs (4 atoms, 8 bands): 15 s (195 irreducible k-points) and 18 s (550 irreducible k-points) on 4 vCPUs (AMD EPYC).", "Together these used 17 vCPU-minutes."]}}